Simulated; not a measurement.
{"formula": "SrPa2N4", "space_group": "Cmcm", "property": "orbital make-up of the electronic states", "method": {"name": "r²SCAN, with Löwdin's projections of the states", "program": "our DFT code", "known_error": "In our tests on 61 crystals, our DFT code and VASP agreed within 0.05 eV on a centre and 1 point on a share nine times in ten, but another choice of orbitals often changes a share by 10 to 60% of itself, and typically moves a centre by 0.1 eV, or by 0.3 for an early metal's d and 0.7 for a metal's p."}, "notes": ["Our DFT code projects the states on free atoms' orbitals, made orthogonal by Löwdin's method, and our own script averages over energy, so counts and shares are approximate.", "A shell's centre is the mean energy of the middle 80% of its filled states, over all its element's atoms, and its marks are the means around their 10% and 90% points. Its count includes its share of the bonds, so a formally empty shell has one too.", "What a shell has below the lowest energy that is counted, as in the 2s bands of N, O and F, is left out, so its count can be short.", "Energies are from the valence-band top, and states are counted down to −12 eV. A shell may have gaps between its marks, so its centre is a mean and needn't be a level. Weight in a distant band can pull a mark far out, and the centre too.", "In reality the 5f states of Pa are much changed by spin–orbit coupling and by correlation, which are left out, so their figures are only a rough guide.", "The shares of the highest filled and the lowest empty state are means over any states that are degenerate with them. Those within 0.3 eV can differ, since a flatter band nearby can outweigh that state.", "The rest of the states lies in shells that aren't named, such as most elements' outer s, or in no orbital, as between the atoms. Most metals' empty p shells aren't projected on, so their neighbours' counts and shares take in part of that weight.", "The empty d shell of Sr is projected on for the shares, and not for the counts.", "The d shells of Sr and Pa are wide enough to take in part of the neighbours' states, so their weight in the filled states can be too high.", "The remaining notes are on the crystal's structure and ground state.", "Few compounds of Pa have been made, so a missing competing phase is likelier than usual.", "The gap in r²SCAN is typically 20 to 30% too narrow, by our tests.", "With spin–orbit coupling a gap in r²SCAN is usually too narrow, so it needn't be nearer the real one than the gap without."], "values": {"filled_shells": {"Pa 6d": {"electrons_per_atom": 2.0, "centre_eV": -2.76, "lower_mark_eV": -5.7, "upper_mark_eV": -1.3}, "Pa 5f": {"electrons_per_atom": 1.6, "centre_eV": -1.52, "lower_mark_eV": -4.1, "upper_mark_eV": -0.5}, "N 2p": {"electrons_per_atom": 3.9, "centre_eV": -1.94, "lower_mark_eV": -3.4, "upper_mark_eV": -0.7}}, "shares_within_0.3_eV_of_the_valence_band_top_percent": {"N 2p": 58, "Pa 5f": 27, "Pa 6d": 3, "Sr 4d": 2, "the rest": 9}, "shares_within_0.3_eV_of_the_conduction_band_bottom_percent": {"Pa 6d": 47, "Pa 5f": 36, "Sr 4d": 10, "N 2p": 4, "the rest": 3}, "shares_of_the_highest_filled_state_percent": {"N 2p": 61, "Pa 5f": 24, "Sr 4d": 4, "the rest": 10}, "shares_of_the_lowest_empty_state_percent": {"Pa 6d": 52, "Pa 5f": 25, "Sr 4d": 16, "N 2p": 4, "the rest": 3}}, "structure": {"cell": {"a": 3.547, "b": 11.594, "c": 11.05}, "sites": [["Sr", "4c", 0, 0.104, 0.25], ["Pa", "8f", 0, 0.3653, 0.0717], ["N", "4a", 0, 0, 0], ["N", "4c", 0, 0.4437, 0.25], ["N", "8f", 0, 0.2595, 0.5974]], "relaxed_in": "r²SCAN", "starting_structure": "a calculated one from the Alexandria database"}, "ground_state": {"method": "r²SCAN", "program": "our DFT code", "energy_above_hull_meV_per_atom": 67, "magnetic_order": "none"}, "notes_on_the_results": {"notes": ["The remaining notes are on the crystal's structure and ground state.", "The crystal lies 67 meV per atom above another structure of this formula, one built by analogy with a form of BaPa₂N₄, in space group Fd-3m."]}, "run_times": {"this_property": ["Our DFT code, r²SCAN single point with density of states, 2 runs (14 atoms, 192 k-points, 1,280-point k-mesh for the density of states): 29 to 35 s each on 16 vCPUs (AMD EPYC).", "Of these, the runs added for the analysis of the shells (methods run: r²SCAN) used 9.3 vCPU-minutes.", "Of these, the runs added for the analysis of the band edges (methods run: r²SCAN) used 7.7 vCPU-minutes.", "A calculation may also rest on runs that weren't added for it."]}}